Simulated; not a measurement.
{"formula": "Ba2Zn4SnGe3", "space_group": "P-4m2", "property": "Mössbauer parameters", "of": {"nucleus": "119Sn"}, "method": {"name": "r²SCAN", "program": "dft", "known_error": "In our tests its isomer shifts missed 27 measured ones by 0.12 mm/s on average, and its splittings were typically a quarter off, and too large for tin(II)."}, "notes": ["The parameters are for atoms at rest. Velocities are for the γ ray of 23.87 keV. The splitting has the sign of eQVzz, for the excited level's tabulated quadrupole moment Q of −132 mb (Stone, IAEA, INDC(NDS)-0833, 2021).", "The isomer shift is against CaSnO₃ or SnO₂, from the density at the nucleus by a straight line that is fitted to the measured shifts of 27 sites. How well it ranks similar crystals hasn't been tested.", "Spin–orbit coupling is left out, which can move the gradients at and beside Sn. In our tests it moved some heavy elements' by next to nothing, and Bi's in Bi₂Se₃ by over half."], "values": {"sites": {"Sn": {"isomer_shift_mm_per_s": 2.17, "quadrupole_splitting_mm_per_s": 1.72, "Vzz_1e21_V_per_m2": -20.8, "asymmetry": 0, "Vzz_axis": "along c"}}}, "structure": {"cell": {"a": 4.559, "c": 10.835}, "sites": [["Ba", "2g", 0, 0.5, 0.2378], ["Zn", "1a", 0, 0, 0], ["Zn", "1b", 0.5, 0.5, 0], ["Zn", "2g", 0, 0.5, 0.6407], ["Sn", "1c", 0.5, 0.5, 0.5], ["Ge", "1d", 0, 0, 0.5], ["Ge", "2g", 0, 0.5, 0.8749]], "relaxed_in": "r²SCAN", "starting_structure": "a calculated one from the Alexandria database"}, "ground_state": {"method": "r²SCAN", "program": "dft", "energy_above_hull_meV_per_atom": 10, "magnetic_order": "none"}, "notes_on_the_results": {"notes": ["By Löwdin's projections, Sn's valence shell holds 1.55 s and 3.07 p electrons, of which the p orbital along the axis of Vzz holds 1.22 electrons, and the two across it 0.93 each on average. These counts move charge from anions to cations, so they compare only between sites with like neighbours, and to about 0.03 electron. In our tests such counts followed large changes of a gradient, but not always those of about 10%. In a few test crystals an s electron was worth about +3.6 mm/s of shift, and a p electron −0.4."]}, "run_times": {"this_property": ["r²SCAN single point with electric field gradients (10 atoms, 1,690 k-points): 24 s on 16 vCPUs (AMD EPYC).", "r²SCAN single point with electric field gradients (10 atoms, 784 k-points): 49 s on 4 vCPUs (AMD EPYC).", "r²SCAN single point (10 atoms, 384 k-points): 32 s on 4 vCPUs (AMD EPYC).", "Together these used 12 vCPU-minutes."]}}